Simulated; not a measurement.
{"formula": "Ba5CaMg4", "space_group": "P4/mmm", "property": "optical response and colour of a metal", "method": {"name": "r²SCAN", "program": "dft", "known_error": "In our tests on 21 metals, its reflectance near 633 nm missed the measured one by 4 percentage points in the median, but by 19 to 28 in copper, TiN and AuAl₂, and in an earlier test by 38 in VN."}, "notes": ["The spectrum is that of independent particles, without local fields or spin–orbit coupling. The free electrons' damping isn't calculated, but taken as 0.1 eV. The transitions between bands are smeared by 0.1 eV, and their lifetimes, which would smooth peaks and dips, are left out.", "A reflectance is a flat surface's at normal incidence, and the colour is that of its mirror reflection in daylight. They and ε are means over polarisations. The film is free-standing and has that mean ε, and the sunlight is AM1.5G. The sphere is far smaller than the wavelength, and a value for a range is a mean over photon energy. The dip is the lowest clear local minimum from 390 to 750 nm, and its place is only rough.", "The lowest plasmon is taken as the first energy at which ε₁ rises through zero with an ε₂ under 2, or under 5 if that zero is sharp. The strongest peak of energy loss can lie far higher."], "values": {"unscreened_plasma_energy_of_free_electrons_eV": 2.92, "least_unscreened_plasma_energy_over_polarisations_eV": 2.17, "polarisation_of_plasmon_and_onset": "across c", "lowest_plasmon_eV": 7.7, "interband_onset_eV": null, "reflectance_percent": {"450 nm": 50, "550 nm": 53, "633 nm": 48, "650 nm": 47}, "permittivity_at_633_nm": {"ε1": -2.1, "ε2": 11}, "dip_in_reflectance": {"wavelength_nm": 670, "reflectance_percent": 46}, "interband_ε2": {"0.5 eV": 59, "0.75 eV": 37, "1 eV": 22, "1.25 eV": 12, "1.5 eV": 9.2, "2 eV": 11, "3 eV": 6.2, "5 eV": 2.0}, "plasmonic_quality_−ε1/ε2_at_633_nm": 0.19, "colour_CIELAB": {"L*": 77, "a*": -3, "b*": 1, "C*": 3}, "sunlight_absorbed_by_an_opaque_piece_percent": 41, "daylight_through_a_10_nm_film_percent": 40, "width_of_hyperbolic_range_eV": 0.0, "absorption_of_a_small_sphere_in_water_um2_per_um3": {"400 to 700 nm": 33, "700 to 1350 nm": 11}, "mean_interband_ε2_from_800_to_2500_nm": 25}, "structure": {"cell": {"a": 4.362, "c": 23.426}, "sites": [["Ba", "1a", 0, 0, 0], ["Ba", "2g", 0, 0, 0.189], ["Ba", "2g", 0, 0, 0.3752], ["Ca", "1d", 0.5, 0.5, 0.5], ["Mg", "2h", 0.5, 0.5, 0.0935], ["Mg", "2h", 0.5, 0.5, 0.2837]], "relaxed_in": "r²SCAN", "starting_structure": "a calculated one from the Alexandria database"}, "ground_state": {"method": "r²SCAN", "program": "dft", "energy_above_hull_meV_per_atom": 31, "magnetic_order": "none"}, "notes_on_the_results": {"notes": ["The free electrons' plasma energy is 2.92 eV (3.2 across c and 2.2 along c). The plasmon is given for light polarised across c, where the crystal conducts best. With the transitions between bands, the lowest plasmon lies at 7.70 eV, where that polarisation's ε₁ rises through zero and ε₂, with the free electrons' part, is 0.51. By axis, the lowest plasmons are: 7.70 eV across c and 7.71 eV (a zero at 0.21 eV is too damped) along c.", "For light polarised across c, the ε₂ of the transitions between bands is already over 1 at 0.3 eV, the lowest energy that is looked at, so no onset is given. A clear window, in which it stays under 1 just above the plasmon, is looked for only where the plasmon lies under 5 eV.", "The absorption of a small sphere of it in water has no strong, clear peak between 0.5 and 5 eV, but rises to 174 μm² per μm³ by 5 eV. The sphere's plasmon needs ε₁ near −3.5 and a small ε₂.", "From 7.80 eV to 7.91 eV, ε₁ is negative for one polarisation and positive for another. But to count as hyperbolic it has to be larger in size than ε₂ in both, and no such range is 0.05 eV wide. Within that stretch it comes nearest at 7.85 eV, where ε is 0.04 + 0.55i across c and −0.05 + 0.59i along c."]}, "run_times": {"this_property": ["r²SCAN single point with independent-particle optics (10 atoms, 128 k-points, 64-point k-mesh for the optics, 198 bands, k·p interpolation between the k-points): 76 s on 4 vCPUs (AMD EPYC)."]}}